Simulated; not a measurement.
{"what": "Modifying a surface, as before an etch: added Br, on bare Pt(111)", "coverage": "1 Br atom in the cell, which is 1.2 per nm², or 1/12 for each (1×1) cell of the unreconstructed face", "series": "The coverage changes, through 1, 3, 4, 6, 9 and 12 in the cell.", "method": "Plane-wave PAW DFT in our DFT code, with a smooth cutoff centred on 570 eV, a shifted 4×4 mesh, a dipole correction, and Gaussian smearing of 0.2 eV, extrapolated to zero. Slabs and gases were relaxed in r²SCAN+rVV10. RPBE and rev-vdW-DF2 are single points on the r²SCAN+rVV10 structures and lattice, and of those only rev-vdW-DF2 has dispersion. The cell keeps the untreated lattice, so a modified layer can be strained. Energies have no zero-point, thermal or spin–orbit terms, and none is a barrier. Each slab's energy had a search for lower electronic states, spin-polarised ones included. Each gas is the lowest of a few shapes, in each functional's own lowest spin, which needn't be the measured ground state.", "starting_surface": "Pt₆₀, over 80.1 Å². The slab was cut from the bulk crystal, with 5 atomic layers. The lowest 2 are held at the bulk's places.", "search": "Basin hopping with short anneals, on the learned potentials PET-MAD-XS and PET-MAD-S (1.6), which have no spin, tried 7,405 structures, with the added atoms on the surface, in its bonds and beneath it. The lowest structures with other added elements were also tried here, first on a learned potential. The surface's own atoms could move, but none was added or lost. A structure didn't count if a molecule had come off, if two like added atoms had bonded, if one lay among the held atoms, or if it stood over 6 Å above the starting top. DFT calculated 6 of them and relaxed 3, with PET-MAD-S choosing the optimiser's steps. The lowest in this cell needn't be the real surface's form, nor one that it can reach.", "known_errors": "This kind's check against measurements passed for structures, and missed for energies and levels. In r²SCAN+rVV10, 25 bond lengths of adatoms on metals, Si and Ge were off by a mean 1.3% (0.03 Å), and the commonest site was right in all 30 layers, though for I on Ni(100) the lowest structure was a rebuilt one, and not the measured overlayer. It overbound H, O, Cl and I on metals by a mean 12% of the bond to the free atom (0.41 eV in 14 cases, against a mark of 8%), and by 28% in the four with a halogen. On those 14, rev-vdW-DF2 erred by 12% and RPBE by 5%. They take the lowest calculated coverage, which can be below the measured one. In r²SCAN+rVV10, eight changes of a work function, ionisation energy or electron affinity were off by a mean 38% (0.51 eV, against a mark of 25%), and 11 of 12 measured signs were right. The largest error was 87% (2.6 eV), for O on diamond, where the search found a rebuilt layer that the real surface needn't have. Against nine measured enthalpies of reactions among main-group gases, the bare electronic energies were off by a mean 2% (0.16 eV) in r²SCAN+rVV10, 8% in RPBE, 5% in rev-vdW-DF2 and 2% in HSE06. Against four of tungsten's fluorides, which also lack spin–orbit coupling, r²SCAN+rVV10 overbound by a mean 7% (0.9 eV). Removal energies haven't been checked against measurements, and aren't etch rates. They can jump by several eV between coverages, with how well the hole heals. Of about 1,600 whose remaining atoms another calculation also reached, a fifth were over 10% lower with the rest in its lowest known form. RPBE's removal energies can be far below the others'. In one test each on Si, TiN and HfO₂, relaxing the slabs in RPBE at its own volume raised them by 1, 5 and 19% (up to 0.65 eV), which closed under a fifth of that difference. A second search, twice as hard and from another seed, ended over 0.05 eV a cell above or below the first in 3 of 78 plain overlayers, and in 33 of 76 rebuilt layers. Those 33 differed by a median 3% of the mean reaction energy (0.04 eV), and four by over 10%. On the same structures and one k-point, VASP differed from our DFT code by a mean 0.7% in both 173 reaction energies (0.01 eV) and 100 removal energies (0.03 eV).", "doubts": ["Some of these results are doubtful; see the notes after them."], "lowest_structure_in_r²SCAN+rVV10": "The added atoms lie on the surface, and break none of its back bonds.", "reaction_energies_eV (negative is downhill)": [{"reaction": "1/2 Br₂(g) → Br(surface)", "mean_from_the_starting_surface": {"r²SCAN+rVV10": -1.77, "RPBE": -0.96, "rev-vdW-DF2": -1.54}, "methods_on_its_sign": "they agree"}, {"reaction": "Br(g) → Br(surface)", "mean_from_the_starting_surface": {"r²SCAN+rVV10": -2.94, "RPBE": -2.07, "rev-vdW-DF2": -2.78}, "methods_on_its_sign": "they agree"}, {"reaction": "HBr(g) → Br(surface) + 1/2 H₂(g)", "mean_from_the_starting_surface": {"r²SCAN+rVV10": -1.25, "RPBE": -0.48, "rev-vdW-DF2": -1.1}, "methods_on_its_sign": "they agree"}], "taking_off_an_atom": {"about": "The energy to take one atom of the surface into the gas, alone or with ligands from within 5 Å. PET-MAD-S ranked up to 12 unlike atoms that have enough within that reach, mostly with only their own and the nearest others, and DFT relaxed what the easiest of those left behind. That had no further search, so each value is an upper bound on its reaction's energy in this cell. A lone atom was taken from a modified site. Bonds and moves are net changes, since a like atom can drop into the hole. Only these products were tried.", "from_this_surface": [{"leaves_as": "Pt(g)", "its_unpaired_electrons_in_r²SCAN+rVV10": 2, "energy_eV": {"r²SCAN+rVV10": 6.98, "RPBE": 5.4, "rev-vdW-DF2": 6.65}, "methods_on_the_sign": "they agree", "bonds_cut": {"Pt–Pt": 9, "Pt–Br": 1}, "atoms_tried": 1, "largest_move_of_the_rest_Å": 0.14, "doubts": ["Some of these results are doubtful; see the notes after them."], "notes_on_the_results": {"doubts": ["It's magnetic in r²SCAN+rVV10 (6.4 μB over all atoms) but hardly or not at all in RPBE, so that may be r²SCAN's known excess of magnetism."]}}], "from_the_starting_surface": [{"leaves_as": "Pt(g)", "its_unpaired_electrons_in_r²SCAN+rVV10": 2, "energy_eV": {"r²SCAN+rVV10": 7.4, "RPBE": 5.82, "rev-vdW-DF2": 7.03}, "methods_on_the_sign": "they agree", "bonds_cut": {"Pt–Pt": 9}, "atoms_tried": 1, "largest_move_of_the_rest_Å": 0.11, "doubts": ["Some of these results are doubtful; see the notes after them."], "notes_on_the_results": {"doubts": ["It's magnetic in r²SCAN+rVV10 (11.0 μB over all atoms) but hardly or not at all in RPBE, so that may be r²SCAN's known excess of magnetism."]}}]}, "the_modified_layer": {"about": "All in r²SCAN+rVV10, as means over each group. For the surface's own atoms, two numbers are the values before and after the modification. Bonds are judged by distance. A back bond joins two of the starting surface's atoms, other than H and terminal groups, and counts as broken once it's 25% longer or another atom has gone into it. ICOHP (more negative for a stronger covalent bond, and not a bond energy) and the bond order ICOBI come from our DFT code's own, still provisional projection, and compare only between bonds of the same elements. Bader's charges are left out where their basins are in doubt. Löwdin's depend on the projection, and show only trends.", "added_atoms": [{"atoms": "1 Br, bonded to 3 Pt, in an fcc hollow", "height_over_those_Å": 1.92, "Bader_charge_e": -0.15, "Löwdin_charge_e": -0.1, "Br–Pt": {"length_Å": 2.571, "ICOHP_eV": -1.67, "ICOBI": 0.26}}], "lowest_and_highest_added_atom_over_the_starting_top_Å": [1.93, 1.93], "mean_distance_to_the_nearest_like_added_atom_Å": {"Br": 9.61}, "the_surface's_atoms": [{"atoms": "3 Pt, bonded to 1 Br of the added atoms", "rise_Å": 0.01, "Bader_charge_e": [-0.06, 0.01], "change_of_Löwdin_charge_e": 0.08, "size_of_the_Hirshfeld_moment_μB": [0.18, 0.09], "back_bonds_an_atom": {"before": 9.0, "kept": 9.0}, "kept_back_bonds": {"to": "Pt", "length_Å": [2.782, 2.814], "ICOHP_eV": [-1.08, -1.0], "ICOBI": [0.184, 0.165]}}], "broken_back_bonds_in_the_cell": 0, "the_cell's_net_and_summed_absolute_moments_μB": {"before": [14.55, 14.5], "after": [11.31, 11.3]}}, "levels_eV": {"work_function_before_and_after": {"r²SCAN+rVV10": [5.79, 5.45], "RPBE": [5.5, 5.14], "rev-vdW-DF2": [5.93, 5.53]}, "its_change": {"r²SCAN+rVV10": -0.35, "RPBE": -0.36, "rev-vdW-DF2": -0.4}}, "other_structures": {"others_that_r²SCAN+rVV10_relaxed_to_within_0.01_to_0.2_eV_a_cell": 0}, "structure": {"about": "Relaxed in r²SCAN+rVV10, in Cartesian Å, and without its 36 deepest atoms.", "cell": [[9.615, 0.0, 0.0], [-4.807, 8.327, 0.0], [0.0, 0.0, 29.0]], "added": ["Br 2.40 6.93 12.98"], "others": ["Pt 1.63 0.01 11.06", "Pt 6.41 2.80 11.06", "Pt -3.18 5.52 11.06", "Pt -0.84 4.14 11.06", "Pt 1.60 2.73 11.06", "Pt 3.97 1.40 11.06", "Pt 6.35 0.09 11.06", "Pt 4.11 6.93 11.06", "Pt 1.54 5.45 11.06", "Pt -0.79 1.41 11.03", "Pt -0.84 6.93 11.03", "Pt 4.02 4.13 11.03", "Pt 5.58 6.93 8.80", "Pt 5.62 1.36 8.80", "Pt 0.81 4.18 8.80", "Pt 0.80 6.94 8.77", "Pt 3.20 5.55 8.77", "Pt 3.20 8.32 8.77", "Pt 0.80 1.39 8.75", "Pt -1.60 2.78 8.75", "Pt -1.61 5.55 8.75", "Pt -1.61 8.32 8.75", "Pt 5.61 4.15 8.75", "Pt 3.21 2.77 8.75"]}, "notes_on_the_results": {"doubts": ["It's magnetic in r²SCAN+rVV10 (11.3 μB over all atoms) but hardly or not at all in RPBE, so that may be r²SCAN's known excess of magnetism.", "Of the starting surface: It's magnetic in r²SCAN+rVV10 (14.5 μB over all atoms) but hardly or not at all in RPBE, so that may be r²SCAN's known excess of magnetism."]}, "run_times": ["r²SCAN+rVV10 relaxation of the starting surface in our DFT code, with other functionals' single points (60 atoms): 2,117 s on 16 vCPUs (AMD EPYC).", "r²SCAN+rVV10 relaxations of a gas in our DFT code, with other functionals' single points, 5 runs (1 to 2 atoms): 29 to 1,195 s each on 8 vCPUs (AMD EPYC).", "relaxations with the treatment undone, on the learned potential PET-MAD-S (1.6): 13 s on 32 vCPUs (AMD EPYC).", "r²SCAN+rVV10 relaxations of the surfaces that products leave behind, in our DFT code, with other functionals' single points, 2 runs (59 to 60 atoms): 1,170 to 1,844 s each on 32 vCPUs (AMD EPYC).", "basin hopping on the learned potentials PET-MAD-XS and PET-MAD-S (1.6), 2 runs (61 atoms): 639 to 994 s each on 16 vCPUs (AMD EPYC).", "r²SCAN+rVV10 relaxations of a coverage's candidates in our DFT code, with other functionals' single points (61 atoms): 5,116 s on 32 vCPUs (AMD EPYC).", "relaxations with a learned potential, and not DFT (61 atoms): 1 s on one shared H100."]}